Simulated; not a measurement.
{"formula": "Ti6RhPt5", "space_group": "C2/m", "property": "relaxed structure and formation energy", "method": {"name": "r²SCAN", "program": "dft", "known_error": "On alloys and other crystals with few anions or none in our tests, it missed measured formation enthalpies by 0.05 eV per atom and volumes by 1.5% on average. Its competing phases and elements may have used any of our builds. Put on one zero, their energies agreed within 0.13 meV per atom in nine of ten, but about one magnetic run in fifty ended in another state."}, "notes": ["A learned potential took the relaxation's first steps, and DFT finished it. No distortion of lower symmetry was looked for, except any that an order of spins or orbitals brings, so the crystal may be unstable against one.", "The values with spin–orbit coupling rest on a further run, with no atom moved and the spins started along c. All the others leave it out.", "The hull is built from a list of measured and predicted phases of these elements, in the same method. Most of those were relaxed by a learned potential and then loosely by DFT, which in a few left the potential's cell as it was.", "In our tests the cohesive energies of 22 transition metals missed by 0.4 eV per atom on average, and a compound carries its elements' errors in proportion.", "The states at the Fermi level are averaged over about 0.1 eV.", "A label such as Ti1 counts that element's sites, in the structure's order.", "The formation energy is relative to ω-Ti (lower in r²SCAN than its usual form), fcc Rh and fcc Pt.", "Our list of phases has no other structure of this formula, so none was compared.", "r²SCAN can give a metal moments that are too large, or that the real one lacks, and can choose the wrong order."], "values": {"formation_energy_eV_per_atom": -0.955, "energy_above_hull_meV_per_atom": 18, "cohesive_energy_eV_per_atom": 6.12, "band_gap_eV": 0.0, "states_at_fermi_level_per_eV_per_atom": 0.61, "unenhanced_sommerfeld_coefficient_mJ_per_K2_per_mol_of_atoms": 1.45, "density_g_per_cm3": 12.38, "volume_Å3_per_atom": 15.26, "magnetic_order": "antiferromagnetic", "kind_of_order_is_decided_in_this_method": true, "net_moment_μB_per_formula_unit": 0.0, "formation_energy_with_spin_orbit_eV_per_atom": -0.948, "band_gap_with_spin_orbit_eV": 0.0, "states_at_fermi_level_with_spin_orbit_per_eV_per_atom": 0.63, "dimensions_of_bonding": 3, "is_polar": false, "nearest_neighbours_Å": {"Ti–Rh": 2.74, "Ti–Pt": 2.75}, "neighbours": {"Ti1": "6 Pt (2 at 2.75, 2 at 2.76 and 2 at 2.77 Å), 2 Rh at 2.76 Å and 4 Ti (1 at 2.81, 2 at 2.83 and 1 at 2.85 Å) [cuboctahedron]", "Ti2": "1 Rh at 2.74 Å, 7 Pt at 2.75 to 2.79 Å and 4 Ti (1 at 2.82, 2 at 2.83 and 1 at 2.84 Å) [cuboctahedron]", "Rh": "8 Ti (4 at 2.74 and 4 at 2.76 Å) and 4 Pt (2 at 2.83 and 2 at 2.84 Å) [cuboctahedron]", "Pt1": "8 Ti (4 at 2.75 and 4 at 2.77 Å), 2 Pt at 2.83 Å and 2 Rh at 2.83 Å [cuboctahedron]", "Pt2": "8 Ti at 2.75 to 2.79 Å, 3 Pt (1 at 2.82 and 2 at 2.83 Å) and 1 Rh at 2.84 Å [cuboctahedron]", "Pt3": "8 Ti (4 at 2.76 and 4 at 2.78 Å) and 4 Pt (1 at 2.82 and 3 at 2.83 Å) [cuboctahedron]"}, "lowest_mixture_of_other_formulas": [{"formula": "TiPt", "space_group": "P2_1/m", "share_of_atoms": 0.833, "formation_energy_eV_per_atom": -1.005, "structure_is_by_analogy": true}, {"formula": "TiRh", "space_group": "Cmcm", "share_of_atoms": 0.167, "formation_energy_eV_per_atom": -0.814, "structure_is_by_analogy": true}], "energy_above_that_mixture_meV_per_atom": 18}, "structure": {"cell": {"a": 13.646, "b": 5.656, "c": 4.751, "beta": 92.58}, "sites": [["Ti", "4g", 0, 0.248, 0], ["Ti", "8j", 0.1655, 0.2489, 0.6627], ["Rh", "2c", 0, 0, 0.5], ["Pt", "2d", 0, 0.5, 0.5], ["Pt", "4i", 0.1666, 0, 0.1644], ["Pt", "4i", 0.3338, 0, 0.8347]], "relaxed_in": "r²SCAN", "before_relaxation": {"source": "a calculated one from the Alexandria database", "space_group": "C2/m", "cell": {"a": 13.703, "b": 5.668, "c": 4.772, "beta": 92.61}, "sites": [["Ti", "4g", 0, 0.2482, 0], ["Ti", "8j", 0.1654, 0.249, 0.6638], ["Rh", "2c", 0, 0, 0.5], ["Pt", "2d", 0, 0.5, 0.5], ["Pt", "4i", 0.167, 0, 0.1652], ["Pt", "4i", 0.3338, 0, 0.8342]]}}, "run_times": {"relaxation_and_ground_state": ["The learned potential PET-MAD, first guess at the structure, which DFT may not use (12 atoms): 15 s on 4 vCPUs (AMD EPYC).", "r²SCAN single point, 2 runs (12 atoms): 23 s (192 k-points, light settings) and 24 s (48 k-points, spin-polarised) on 4 vCPUs (Intel Xeon).", "r²SCAN single point, 28 runs (spin-polarised): from 6 s (12 atoms, 216 k-points, light settings) to 1.8 min (24 atoms, 100 k-points, light settings) on 16 vCPUs, summing to 20 min.", "r²SCAN relaxation, 4 runs (spin-polarised): from 28 s (12 atoms, 216 k-points, 5 steps) to 2.9 min (24 atoms, 288 k-points, 4 steps) on 16 vCPUs, summing to 4.5 min.", "r²SCAN single point, 5 runs (spin-polarised, light settings): from 33 s (24 atoms, 100 k-points) to 2.8 min (12 atoms, 192 k-points) on 16 vCPUs (AMD EPYC), summing to 7.4 min.", "r²SCAN single point with band energies (24 atoms, 288 k-points, bands at 164 k-points, spin-polarised): 1.8 min on 16 vCPUs (AMD EPYC).", "r²SCAN single point with density of states (24 atoms, 45 k-points, 360-point k-mesh for the density of states, spin-polarised): 30 s on 16 vCPUs (AMD EPYC).", "r²SCAN+SOC single point with density of states (24 atoms, 45 k-points, 360-point k-mesh for the density of states): 1.7 min on 16 vCPUs (AMD EPYC).", "Together these used 9.6 vCPU-hours."]}}